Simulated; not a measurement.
{"formula": "Ag9Au2Zn", "space_group": "P4/mmm", "property": "optical response and colour of a metal", "method": {"name": "r²SCAN", "program": "dft", "known_error": "In our tests on 21 metals, its reflectance near 633 nm missed the measured one by 4 percentage points in the median, but by 19 to 28 in copper, TiN and AuAl₂, and in an earlier test by 38 in VN."}, "notes": ["The spectrum is that of independent particles, without local fields or spin–orbit coupling. The free electrons' damping isn't calculated, but taken as 0.1 eV. The transitions between bands are smeared by 0.1 eV, and their lifetimes, which would smooth peaks and dips, are left out.", "A reflectance is a flat surface's at normal incidence, and the colour is that of its mirror reflection in daylight. They and ε are means over polarisations. The film is free-standing and has that mean ε, and the sunlight is AM1.5G. The sphere is far smaller than the wavelength, and a value for a range is a mean over photon energy.", "r²SCAN puts the filled d bands of Ag too high, so any transitions from them begin too low, in a true metal by some tenths of an eV.", "The lowest plasmon is taken as the first energy at which ε₁ rises through zero with an ε₂ under 2, or under 5 if that zero is sharp."], "structure": {"cell": {"a": 4.101, "c": 12.161}, "sites": [["Ag", "1a", 0, 0, 0], ["Ag", "2e", 0, 0.5, 0.5], ["Ag", "2g", 0, 0, 0.3306], ["Ag", "4i", 0, 0.5, 0.1614], ["Au", "2h", 0.5, 0.5, 0.3312], ["Zn", "1c", 0.5, 0.5, 0]], "relaxed_in": "r²SCAN", "starting_structure": "a calculated one from the Alexandria database"}, "values": {"unscreened_plasma_energy_of_free_electrons_eV": 7.71, "least_unscreened_plasma_energy_over_polarisations_eV": 7.63, "polarisation_of_plasmon_and_onset": "none, as they are those of the mean ε", "lowest_plasmon_eV": null, "interband_onset_eV": null, "reflectance_percent": {"450 nm": 79, "550 nm": 86, "633 nm": 94, "650 nm": 95}, "permittivity_at_633_nm": {"ε1": -18, "ε2": 2.4}, "interband_ε2": {"0.5 eV": 100, "0.75 eV": 31, "1 eV": 12, "1.25 eV": 5.7, "1.5 eV": 3.3, "2 eV": 1.6, "3 eV": 2.2, "5 eV": 4.1}, "plasmonic_quality_−ε1/ε2_at_633_nm": 7.3, "colour_CIELAB": {"L*": 95, "a*": 1, "b*": 8, "C*": 8}, "sunlight_absorbed_by_an_opaque_piece_percent": 11, "daylight_through_a_10_nm_film_percent": 52, "width_of_hyperbolic_range_eV": 0.0, "absorption_of_a_small_sphere_in_water_um2_per_um3": {"400 to 700 nm": 41, "700 to 1350 nm": 0.64}, "mean_interband_ε2_from_800_to_2500_nm": 23}, "ground_state": {"method": "r²SCAN", "program": "dft", "energy_above_hull_meV_per_atom": 22, "magnetic_order": "none"}, "notes_on_the_results": {"notes": ["The free electrons' plasma energy is 7.71 eV (7.8 across c and 7.6 along c). The mean ε₁ first rises through zero at 6.83 eV, but with an ε₂ of 2.4 that is too damped to count as a plasmon. With such a loss a zero counts only if its width is under a fifth of its energy, and this one's width is 5.78 eV. The mean ε has no plasmon up to 23 eV.", "Up to 8 eV, the mean ε₂ of the transitions between bands has local peaks of 2.9 at 2.3 eV and 5.2 at 4.1 eV. It is already over 1 at 0.3 eV, the lowest energy that is looked at, so no onset is given.", "Between 0.5 and 5 eV, a small sphere of it in water absorbs with its most prominent peak at 2.96 eV, where its cross-section for each volume is 136 μm² per μm³ and ε is −3.6 + 2.3i for the polarisation that absorbs most. The sphere's plasmon needs ε₁ near −3.5 and a small ε₂.", "From 3.77 eV to 3.87 eV, ε₁ is negative for one polarisation and positive for another. But to count as hyperbolic it has to be larger in size than ε₂ in both, and no such range is 0.05 eV wide. Within that stretch it comes nearest at 3.81 eV, where ε is −0.09 + 4.7i across c and 0.04 + 4.8i along c."]}, "run_times": {"this_property": ["r²SCAN single point with independent-particle optics (12 atoms, 288 k-points, 177 bands, k·p interpolation between the k-points): 2.9 min on 4 vCPUs (Intel Xeon)."]}}